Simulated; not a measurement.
{"material": "Sb(0001) on ZrO₂(100) (polar orthorhombic hafnia structure)", "family": "metal films on oxides and halides", "design": {"metal": "Sb(0001)", "substrate": "o-ZrO2(100)"}, "interface": "Sb(0001) on ZrO₂(100) (polar orthorhombic hafnia structure)", "metal_structure": "α-arsenic", "model": "A clean film on a clean face, at 0 K. It is strained to a common cell with at least six of its atoms to a layer, and never to a smaller one or a multiple of that, even where the two lattices match, so it usually meets the face at many different sites. The work of adhesion is the work to part them, or twice the metal's surface energy if that is less. The contact angle follows from it by the Young–Dupré equation.", "method": "r²SCAN+rVV10 with PAW at 450 eV, in the DFT code. The learned potential PET-MAD searched for the face's reconstruction and the film's placing, and DFT relaxed the lowest that it found, with the ceramic's lower half held and the film's outer layers rigid. There is no dipole correction. Each material's crystal and surface energy, and an insulator's band edges, were calculated once beforehand, and aren't among this design's timed runs.", "check_against_measurements": {"summary": "The work of adhesion was compared with published wetting, mostly read at second hand (Harding 1970, Ogino 1973, Li 1992, Gladkikh 2015, and others). Nearly all is of liquid drops, whose works were divided by 0.78, the median ratio of the liquids' measured tensions to the calculated surface energies. On 46 pairs, changes were 0.73 J/m² off, against 0.84 for predicting none, but changes of substrate alone were no better than predicting none, and Fe, Co and Ni on silica came out about 1 J/m² too low. So the least change is supported only for a change of metal. A single contact angle, fitted to all pairs, does better, at 0.60. Pairs that reacted in the laboratory were left out, though some are allowed here, such as Ti on MgO. The angle was not scored, and the height and the barrier are unchecked. Three pairs that were found later, on Y₂O₃ and BaTiO₃, were missed by 0.4 to 0.6 J/m², and leave those figures nearly as they are. Only 16 of the listed crystals were compared, so the rest are unchecked, as are films of Sb, Bi and compounds.", "properties": {"work of adhesion": {"bar": "missed, with an error in a change of 0.73 J/m² where at most 0.45 was allowed, and 73% of signs right where 80% were needed", "least_change_taken_as_resolved": "0.8 J/m²"}}, "failed": {"a work of adhesion's change between two substrates": "an error in a change of 0.68 J/m², against a bar of 0.45 and 0.60 for predicting no change"}}, "warnings": ["To fit the cell, the film is strained by over 7% in one direction, far more than a thick film would hold. The work to part is that strained film's, while the metal's surface energy, which sets the contact angle and caps the work of adhesion, is the unstrained one."], "work_of_adhesion_J_per_m2": 0.37, "work_to_part_J_per_m2": 0.37, "work_to_part_before_sides_relax_J_per_m2": 0.39, "work_to_part_by_PET_MAD_J_per_m2": 0.21, "given_back_as_sides_relax_J_per_m2": {"film": 0.01, "ceramic": 0.01}, "contact_angle_degrees": 77, "metal_surface_energy_J_per_m2": 0.3, "ceramic_surface_energy_mean_of_both_faces_J_per_m2": 1.82, "first_layer_above_highest_ceramic_atom_angstrom": 2.44, "first_layer_to_nearest_ceramic_atom": {"Sb–O": {"least_angstrom": 3.11, "mean_angstrom": 3.23, "film_atoms": 8, "film_atoms_near_the_least": 8, "near_means_within_angstrom": 0.35}, "Sb–Zr": {"least_angstrom": 3.76, "mean_angstrom": 3.93, "film_atoms": 8, "film_atoms_near_the_least": 8, "near_means_within_angstrom": 0.35}}, "in_the_top_angstrom_of_a_cell_of_the_bare_face": "2 O and 1 Zr", "area_angstrom2": 128.7, "film_principal_strains": [0.0681, -0.0717], "angle_as_laid_between_film_shortest_in_plane_bond_and_face_shortest_repeat_degrees": 8.2, "k_mesh": [2, 2, 1], "electron_barrier_with_HSE06_edges_eV": 1.72, "ceramic_HSE06_gap_on_its_mesh_eV": 5.52, "barrier_range_over_the_middle_atoms_eV": 0.22, "barrier_definition": "The bulk's HSE06 conduction edge, lined up on the electrostatic potential at the slab's middle atoms, less the slab's r²SCAN+rVV10 Fermi level. The range is the span of those atoms' line-ups. That span is between single sites of a thin, relaxed slab, and isn't the mean's error. In 173 test designs the innermost atoms alone moved the mean by at most about 0.25 eV.", "bulk_HSE06_and_r2SCAN_edges_seconds_on_16_CPUs": 137, "crystals": ["ZrO₂ is indexed in Pca21, with a = 5.271 Å, b = 5.061 Å, c = 5.084 Å, as DFT relaxed it. It started from the Materials Project's entry mp-556605, which PET-MAD relaxed first.", "Sb is indexed in R-3m, with a = 4.328 Å, c = 11.344 Å, as DFT relaxed it. It started from the Crystallography Open Database's entry 9009655, which PET-MAD relaxed first."], "structure_relaxed_by_PET_MAD": {"cell_angstrom": [[-10.123, 5.084, 0.0], [-5.061, -10.169, 0.0], [0.0, 0.0, 32.849]], "elements": ["O", "O", "O", "O", "O", "O", "O", "O", "O", "O", "Zr", "Zr", "Zr", "Zr", "Zr", "Zr", "Zr", "Zr", "Zr", "Zr", "O", "O", "O", "O", "O", "O", "O", "O", "O", "O", "O", "O", "O", "O", "O", "O", "O", "O", "O", "O", "Zr", "Zr", "Zr", "Zr", "Zr", "Zr", "Zr", "Zr", "Zr", "Zr", "O", "O", "O", "O", "O", "O", "O", "O", "O", "O", "O", "O", "O", "O", "O", "O", "O", "O", "O", "O", "Zr", "Zr", "Zr", "Zr", "Zr", "Zr", "Zr", "Zr", "Zr", "Zr", "O", "O", "O", "O", "O", "O", "O", "O", "O", "O", "O", "O", "O", "O", "O", "O", "O", "O", "O", "O", "Zr", "Zr", "Zr", "Zr", "Zr", "Zr", "Zr", "Zr", "Zr", "Zr", "O", "O", "O", "O", "O", "O", "O", "O", "O", "O", "Sb", "Sb", "Sb", "Sb", "Sb", "Sb", "Sb", "Sb", "Sb", "Sb", "Sb", "Sb", "Sb", "Sb", "Sb", "Sb", "Sb", "Sb", "Sb", "Sb", "Sb", "Sb", "Sb", "Sb", "Sb", "Sb", "Sb", "Sb", "Sb", "Sb", "Sb", "Sb", "Sb", "Sb", "Sb", "Sb", "Sb", "Sb", "Sb", "Sb", "Sb", "Sb", "Sb", "Sb", "Sb", "Sb", "Sb", "Sb"], "positions_angstrom": [[-5.031, -3.797, 5.5], [-5.031, 1.287, 5.5], [-10.093, 1.287, 5.5], [-5.031, -8.882, 5.5], [-10.093, -3.797, 5.5], [-7.622, -1.082, 5.714], [-12.684, -6.166, 5.714], [-2.561, -1.082, 5.714], [-7.622, -6.166, 5.714], [-12.684, -1.082, 5.714], [-8.908, -2.521, 6.45], [-8.908, 2.564, 6.45], [-3.847, -2.521, 6.45], [-8.908, -7.605, 6.45], [-3.847, -7.605, 6.45], [-6.284, 0.098, 6.616], [-11.346, -4.986, 6.616], [-1.223, 0.098, 6.616], [-6.284, -4.986, 6.616], [-11.346, 0.098, 6.616], [-7.37, -3.423, 7.29], [-7.37, 1.661, 7.29], [-2.308, -3.423, 7.29], [-7.37, -8.507, 7.29], [-12.431, -3.423, 7.29], [-10.01, -1.228, 7.591], [-10.01, 3.856, 7.591], [-4.948, -1.228, 7.591], [-10.01, -6.312, 7.591], [-4.948, -6.312, 7.591], [-10.007, -3.762, 8.09], [-10.007, 1.322, 8.09], [-4.946, -3.762, 8.09], [-4.946, 1.322, 8.09], [-4.946, -8.846, 8.09], [-7.329, -0.784, 8.458], [-12.39, -5.869, 8.458], [-2.267, -0.784, 8.458], [-7.329, -5.869, 8.458], [-12.39, -0.784, 8.458], [-6.279, -2.502, 9.055], [-6.279, 2.582, 9.055], [-11.341, 2.582, 9.055], [-6.279, -7.587, 9.055], [-11.341, -2.502, 9.055], [-8.959, 0.035, 9.337], [-14.02, -5.05, 9.337], [-3.898, 0.035, 9.337], [-8.959, -5.05, 9.337], [-3.898, -5.05, 9.337], [-7.946, -3.253, 9.902], [-7.946, 1.831, 9.902], [-2.884, -3.253, 9.902], [-7.946, -8.337, 9.902], [-13.007, -3.253, 9.902], [-5.254, -1.271, 10.425], [-10.316, -6.355, 10.425], [-10.316, 3.814, 10.425], [-5.254, -6.355, 10.425], [-10.316, -1.271, 10.425], [-5.254, -3.813, 10.615], [-5.254, 1.271, 10.615], [-10.316, 1.271, 10.615], [-5.254, -8.897, 10.615], [-10.316, -3.813, 10.615], [-7.929, -0.752, 11.123], [-12.993, -5.834, 11.128], [-2.87, -0.75, 11.128], [-7.929, -5.836, 11.126], [-2.865, -5.837, 11.121], [-8.952, -2.517, 11.682], [-8.952, 2.568, 11.681], [-3.894, -2.516, 11.682], [-8.95, -7.604, 11.68], [-3.887, -7.603, 11.68], [-6.269, 0.019, 11.965], [-11.334, -5.062, 11.97], [-1.212, 0.025, 11.967], [-6.27, -5.066, 11.969], [-11.327, 0.013, 11.967], [-7.351, -3.37, 12.606], [-7.338, 1.725, 12.597], [-2.288, -3.371, 12.603], [-7.337, -8.44, 12.604], [-12.406, -3.366, 12.606], [-10.013, -1.254, 12.967], [-10.026, 3.834, 12.962], [-4.962, -1.253, 12.965], [-10.016, -6.331, 12.958], [-4.952, -6.334, 12.959], [-10.026, -3.802, 13.468], [-10.013, 1.283, 13.462], [-4.965, -3.798, 13.465], [-4.945, 1.282, 13.448], [-4.955, -8.884, 13.453], [-7.386, -0.9, 13.751], [-12.447, -5.985, 13.773], [-2.333, -0.899, 13.766], [-7.37, -5.986, 13.768], [-12.431, -0.91, 13.744], [-6.321, -2.479, 14.399], [-6.3, 2.596, 14.389], [-1.251, -2.483, 14.389], [-6.295, -7.568, 14.407], [-11.37, -2.484, 14.415], [-8.922, -0.009, 14.598], [-13.998, -5.088, 14.594], [-3.872, -0.0, 14.605], [-8.924, -5.097, 14.586], [-3.849, -5.096, 14.569], [-7.649, -3.656, 15.363], [-7.619, 1.429, 15.355], [-2.571, -3.661, 15.353], [-7.629, -8.738, 15.36], [-12.712, -3.658, 15.366], [-5.069, -1.301, 15.562], [-10.089, -6.409, 15.55], [-10.117, 3.773, 15.56], [-5.023, -6.372, 15.555], [-10.12, -1.288, 15.566], [-7.89, -1.476, 18.043], [-3.408, -2.144, 18.047], [-9.157, 2.211, 18.058], [-10.976, -4.644, 18.007], [-6.64, -5.354, 18.05], [-12.351, -0.873, 18.067], [-9.81, -8.538, 18.071], [-5.357, -9.114, 18.01], [-5.932, -2.976, 19.52], [-11.623, 1.46, 19.598], [-7.18, 0.819, 19.618], [-9.101, -6.161, 19.554], [-4.668, -6.803, 19.569], [-10.353, -2.321, 19.557], [-7.813, -9.969, 19.569], [-13.519, -5.53, 19.464], [-9.398, 0.075, 22.058], [-4.97, -0.56, 22.058], [-0.541, -1.196, 22.058], [-12.562, -3.102, 22.058], [-8.133, -3.738, 22.058], [-3.704, -4.373, 22.058], [-11.296, -6.916, 22.058], [-6.868, -7.551, 22.058], [-7.5, -1.408, 23.568], [-3.072, -2.043, 23.568], [-8.766, 2.406, 23.568], [-10.664, -4.585, 23.568], [-6.235, -5.221, 23.568], [-11.929, -0.772, 23.568], [-9.398, -8.398, 23.568], [-4.97, -9.034, 23.568], [-5.602, -2.891, 25.839], [-11.296, 1.558, 25.839], [-6.868, 0.923, 25.839], [-8.766, -6.068, 25.839], [-4.337, -6.704, 25.839], [-10.031, -2.255, 25.839], [-7.5, -9.882, 25.839], [-13.194, -5.433, 25.839], [-9.398, 0.075, 27.349], [-4.97, -0.56, 27.349], [-0.541, -1.196, 27.349], [-12.562, -3.102, 27.349], [-8.133, -3.738, 27.349], [-3.704, -4.373, 27.349], [-11.296, -6.916, 27.349], [-6.868, -7.551, 27.349]]}, "structure_relaxed_by_DFT": {"cell_angstrom": [[-10.123, 5.084, 0.0], [-5.061, -10.169, 0.0], [0.0, 0.0, 32.849]], "elements": ["O", "O", "O", "O", "O", "O", "O", "O", "O", "O", "Zr", "Zr", "Zr", "Zr", "Zr", "Zr", "Zr", "Zr", "Zr", "Zr", "O", "O", "O", "O", "O", "O", "O", "O", "O", "O", "O", "O", "O", "O", "O", "O", "O", "O", "O", "O", "Zr", "Zr", "Zr", "Zr", "Zr", "Zr", "Zr", "Zr", "Zr", "Zr", "O", "O", "O", "O", "O", "O", "O", "O", "O", "O", "O", "O", "O", "O", "O", "O", "O", "O", "O", "O", "Zr", "Zr", "Zr", "Zr", "Zr", "Zr", "Zr", "Zr", "Zr", "Zr", "O", "O", "O", "O", "O", "O", "O", "O", "O", "O", "O", "O", "O", "O", "O", "O", "O", "O", "O", "O", "Zr", "Zr", "Zr", "Zr", "Zr", "Zr", "Zr", "Zr", "Zr", "Zr", "O", "O", "O", "O", "O", "O", "O", "O", "O", "O", "Sb", "Sb", "Sb", "Sb", "Sb", "Sb", "Sb", "Sb", "Sb", "Sb", "Sb", "Sb", "Sb", "Sb", "Sb", "Sb", "Sb", "Sb", "Sb", "Sb", "Sb", "Sb", "Sb", "Sb", "Sb", "Sb", "Sb", "Sb", "Sb", "Sb", "Sb", "Sb", "Sb", "Sb", "Sb", "Sb", "Sb", "Sb", "Sb", "Sb", "Sb", "Sb", "Sb", "Sb", "Sb", "Sb", "Sb", "Sb"], "positions_angstrom": [[-5.031, -3.797, 5.5], [-5.031, 1.287, 5.5], [-10.093, 1.287, 5.5], [-5.031, -8.882, 5.5], [-10.093, -3.797, 5.5], [-7.622, -1.082, 5.714], [-12.684, -6.166, 5.714], [-2.561, -1.082, 5.714], [-7.622, -6.166, 5.714], [-12.684, -1.082, 5.714], [-8.908, -2.521, 6.45], [-8.908, 2.564, 6.45], [-3.847, -2.521, 6.45], [-8.908, -7.605, 6.45], [-3.847, -7.605, 6.45], [-6.284, 0.098, 6.616], [-11.346, -4.986, 6.616], [-1.223, 0.098, 6.616], [-6.284, -4.986, 6.616], [-11.346, 0.098, 6.616], [-7.37, -3.423, 7.29], [-7.37, 1.661, 7.29], [-2.308, -3.423, 7.29], [-7.37, -8.507, 7.29], [-12.431, -3.423, 7.29], [-10.01, -1.228, 7.591], [-10.01, 3.856, 7.591], [-4.948, -1.228, 7.591], [-10.01, -6.312, 7.591], [-4.948, -6.312, 7.591], [-10.007, -3.762, 8.09], [-10.007, 1.322, 8.09], [-4.946, -3.762, 8.09], [-4.946, 1.322, 8.09], [-4.946, -8.846, 8.09], [-7.329, -0.784, 8.458], [-12.39, -5.869, 8.458], [-2.267, -0.784, 8.458], [-7.329, -5.869, 8.458], [-12.39, -0.784, 8.458], [-6.279, -2.502, 9.055], [-6.279, 2.582, 9.055], [-11.341, 2.582, 9.055], [-6.279, -7.587, 9.055], [-11.341, -2.502, 9.055], [-8.959, 0.035, 9.337], [-14.02, -5.05, 9.337], [-3.898, 0.035, 9.337], [-8.959, -5.05, 9.337], [-3.898, -5.05, 9.337], [-7.946, -3.253, 9.902], [-7.946, 1.831, 9.902], [-2.884, -3.253, 9.902], [-7.946, -8.337, 9.902], [-13.007, -3.253, 9.902], [-5.254, -1.271, 10.425], [-10.316, -6.355, 10.425], [-10.316, 3.814, 10.425], [-5.254, -6.355, 10.425], [-10.316, -1.271, 10.425], [-5.254, -3.813, 10.615], [-5.254, 1.271, 10.615], [-10.316, 1.271, 10.615], [-5.254, -8.897, 10.615], [-10.316, -3.813, 10.615], [-7.932, -0.744, 11.106], [-12.996, -5.826, 11.116], [-2.873, -0.74, 11.114], [-7.93, -5.827, 11.111], [-2.865, -5.829, 11.104], [-8.962, -2.511, 11.703], [-8.962, 2.574, 11.703], [-3.903, -2.51, 11.706], [-8.957, -7.598, 11.7], [-3.895, -7.597, 11.699], [-6.283, 0.031, 11.977], [-11.347, -5.052, 11.987], [-1.227, 0.038, 11.983], [-6.281, -5.057, 11.984], [-11.336, 0.022, 11.981], [-7.339, -3.344, 12.58], [-7.318, 1.761, 12.567], [-2.271, -3.343, 12.575], [-7.318, -8.406, 12.575], [-12.393, -3.339, 12.58], [-10.006, -1.232, 12.956], [-10.022, 3.858, 12.952], [-4.962, -1.23, 12.953], [-10.007, -6.308, 12.946], [-4.941, -6.312, 12.947], [-10.021, -3.786, 13.458], [-9.999, 1.3, 13.456], [-4.955, -3.78, 13.454], [-4.933, 1.298, 13.434], [-4.949, -8.867, 13.444], [-7.393, -0.88, 13.731], [-12.441, -5.955, 13.773], [-2.337, -0.876, 13.756], [-7.363, -5.962, 13.756], [-12.429, -0.894, 13.721], [-6.309, -2.449, 14.407], [-6.277, 2.625, 14.397], [-1.235, -2.454, 14.398], [-6.274, -7.539, 14.424], [-11.355, -2.459, 14.428], [-8.908, 0.012, 14.625], [-13.995, -5.058, 14.618], [-3.868, 0.026, 14.629], [-8.911, -5.073, 14.6], [-3.83, -5.075, 14.58], [-7.655, -3.611, 15.324], [-7.595, 1.456, 15.312], [-2.56, -3.629, 15.311], [-7.626, -8.701, 15.318], [-12.725, -3.609, 15.327], [-5.077, -1.279, 15.544], [-10.068, -6.398, 15.527], [-10.117, 3.789, 15.544], [-5.016, -6.34, 15.532], [-10.132, -1.259, 15.546], [-7.885, -1.469, 17.999], [-3.402, -2.158, 18.036], [-9.2, 2.155, 18.023], [-10.953, -4.631, 17.933], [-6.66, -5.386, 18.017], [-12.378, -0.876, 18.019], [-9.856, -8.569, 17.982], [-5.364, -9.118, 17.908], [-5.986, -3.01, 19.474], [-11.667, 1.427, 19.584], [-7.212, 0.806, 19.585], [-9.152, -6.206, 19.48], [-4.696, -6.84, 19.513], [-10.389, -2.325, 19.501], [-7.864, -9.963, 19.498], [-13.57, -5.564, 19.347], [-9.379, 0.081, 21.931], [-4.95, -0.555, 21.931], [-0.521, -1.19, 21.931], [-12.542, -3.097, 21.931], [-8.113, -3.733, 21.931], [-3.685, -4.368, 21.931], [-11.277, -6.91, 21.931], [-6.848, -7.546, 21.931], [-7.481, -1.402, 23.441], [-3.052, -2.038, 23.441], [-8.746, 2.411, 23.441], [-10.644, -4.58, 23.441], [-6.215, -5.216, 23.441], [-11.909, -0.767, 23.441], [-9.379, -8.393, 23.441], [-4.95, -9.029, 23.441], [-5.583, -2.885, 25.712], [-11.277, 1.564, 25.712], [-6.848, 0.928, 25.712], [-8.746, -6.063, 25.712], [-4.317, -6.698, 25.712], [-10.011, -2.25, 25.712], [-7.481, -9.876, 25.712], [-13.175, -5.427, 25.712], [-9.379, 0.081, 27.222], [-4.95, -0.555, 27.222], [-0.521, -1.19, 27.222], [-12.542, -3.097, 27.222], [-8.113, -3.733, 27.222], [-3.685, -4.368, 27.222], [-11.277, -6.91, 27.222], [-6.848, -7.546, 27.222]]}, "run_times": ["search of a film's placings with PET-MAD (168 atoms): 178 s on 16 vCPUs (AMD EPYC).", "r²SCAN+rVV10 relaxation of a slab, 5 runs (48 to 168 atoms): 40 to 326 s each on 16 vCPUs (AMD EPYC, Intel Xeon).", "r²SCAN+rVV10 levels of a slab (168 atoms): 103 s on 16 vCPUs (Intel Xeon)."]}